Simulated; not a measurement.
{"series": "Core levels after adsorption of ammonia and the primary amines, RNH2, on Ru(0001), with a quarter layer of O in hcp hollows (2×2)", "what_changes": "the group R", "about": "These values are gathered from the members' own records, and the series may have further members that aren't given here. A pair of members is compared in the methods that have both. The methods disagree on it if two put it in opposite orders, each by more than any stated margin, and it's otherwise too close to tell if one is within that margin. Signs are counted likewise. A percentage is null where the mean size is within the margin. Agreement between methods doesn't show that they're right.", "quantities": [{"quantity": "N 1s binding energy from the Fermi level, in eV", "methods_and_checks": ["Plane-wave PAW DFT in VASP 6.6.1, as the difference of total energies with and without a core hole, corrected on a surface for the hole's periodic images. Each functional takes the same structure, which r²SCAN+rVV10 in our DFT code relaxed, mostly from a learned potential's proposal. Each element's binding energies are tied to one measured line, so the functionals' agreement on their size shows little, and it's their changes between members that test them. The runs have a frozen core, and on our test molecules r²SCAN's 2p shifts of Al, Si, P and S were on average 6 to 7% larger than all-electron PySCF's, by up to 0.6 eV, and some metals' were off by as large a share or more. A small shift whose initial- and final-state parts nearly cancel can be off by a larger one. A member with unlike atoms of an element gives the sort that its note names. Unless the quantity names an element, that atom can be of another element from one member to the next, as the one that binds comes first. Outside metals each face has its own zero, its vacuum level, so a change of binding energy between faces includes that of their potentials, and spectra wouldn't show it as it stands. Members can differ in their site and coverage, and their own records have the known errors."], "members": [{"member": "NH3", "note": "1s of N in NH3, bonded to 3 H, and to Ru of the surface", "r²SCAN": 400.11, "RPBE": 400.13, "PBEsol": 400.06}, {"member": "MeNH2", "note": "1s of N in MeNH2, bonded to 2 H and C, and to Ru of the surface; its sort is unchecked against measurements", "r²SCAN": 399.76, "RPBE": 399.8, "PBEsol": 399.77}, {"member": "BuNH2", "note": "1s of N in BuNH2, bonded to 2 H and C, and to Ru of the surface; its sort is unchecked against measurements", "r²SCAN": 399.59, "RPBE": 399.64, "PBEsol": 399.62}, {"member": "tBuNH2", "note": "1s of N in tBuNH2, bonded to 2 H and C, and to Ru of the surface; its sort is unchecked against measurements", "r²SCAN": 399.21, "RPBE": 399.27, "PBEsol": 399.25}, {"member": "aniline", "note": "1s of N in aniline, bonded to 2 H and C, and to Ru of the surface; its sort is unchecked against measurements", "r²SCAN": 399.94, "RPBE": 399.96, "PBEsol": 399.94}], "agreement": {"margin": 0.1, "all methods": {"on_each_member's_sign": {"agree": 5, "disagree": 0}, "on_each_pair's_order": {"agree": 10, "disagree": 0}}, "RPBE against r²SCAN": {"on_each_member's_sign": {"agree": 5, "disagree": 0}, "on_each_pair's_order": {"agree": 10, "disagree": 0}, "mean_difference": 0.038, "mean_absolute_difference_as_percent_of_the_mean_size": 0.0, "mean_absolute_difference_in_changes_between_members_as_percent_of_their_mean_size": 5.1}, "PBEsol against r²SCAN": {"on_each_member's_sign": {"agree": 5, "disagree": 0}, "on_each_pair's_order": {"agree": 10, "disagree": 0}, "mean_difference": 0.006, "mean_absolute_difference_as_percent_of_the_mean_size": 0.0, "mean_absolute_difference_in_changes_between_members_as_percent_of_their_mean_size": 9.8}}}, {"quantity": "shift of the named atom's line from the free molecule's, in eV", "methods_and_checks": ["Plane-wave PAW DFT in VASP 6.6.1, as the difference of total energies with and without a core hole, corrected on a surface for the hole's periodic images. Each functional takes the same structure, which r²SCAN+rVV10 in our DFT code relaxed, mostly from a learned potential's proposal. Each element's binding energies are tied to one measured line, so the functionals' agreement on their size shows little, and it's their changes between members that test them. The runs have a frozen core, and on our test molecules r²SCAN's 2p shifts of Al, Si, P and S were on average 6 to 7% larger than all-electron PySCF's, by up to 0.6 eV, and some metals' were off by as large a share or more. A small shift whose initial- and final-state parts nearly cancel can be off by a larger one. A member with unlike atoms of an element gives the sort that its note names. Unless the quantity names an element, that atom can be of another element from one member to the next, as the one that binds comes first. Outside metals each face has its own zero, its vacuum level, so a change of binding energy between faces includes that of their potentials, and spectra wouldn't show it as it stands. Members can differ in their site and coverage, and their own records have the known errors."], "members": [{"member": "NH3", "note": "1s of N in NH3, bonded to 3 H, and to Ru of the surface; counted from free NH3's N bonded to 3 H", "r²SCAN": -0.2, "RPBE": -0.37, "PBEsol": -0.16}, {"member": "MeNH2", "note": "1s of N in MeNH2, bonded to 2 H and C, and to Ru of the surface; counted from free MeNH2's N bonded to 2 H and C; its sort is unchecked against measurements", "r²SCAN": -0.12, "RPBE": -0.25, "PBEsol": -0.08}, {"member": "BuNH2", "note": "1s of N in BuNH2, bonded to 2 H and C, and to Ru of the surface; counted from free BuNH2's N bonded to 2 H and C; its sort is unchecked against measurements", "r²SCAN": 0.05, "RPBE": -0.05, "PBEsol": 0.12}, {"member": "tBuNH2", "note": "1s of N in tBuNH2, bonded to 2 H and C, and to Ru of the surface; counted from free tBuNH2's N bonded to 2 H and C; its sort is unchecked against measurements", "r²SCAN": -0.1, "RPBE": -0.2, "PBEsol": -0.03}, {"member": "aniline", "note": "1s of N in aniline, bonded to 2 H and C, and to Ru of the surface; counted from free aniline's N bonded to 2 H and C; its sort is unchecked against measurements", "r²SCAN": -0.13, "RPBE": -0.22, "PBEsol": -0.07}], "agreement": {"margin": 0.1, "all methods": {"on_each_member's_sign": {"agree": 1, "disagree": 0, "too_close_to_tell": 4}, "on_each_pair's_order": {"agree": 4, "disagree": 0, "too_close_to_tell": 6}}, "RPBE against r²SCAN": {"on_each_member's_sign": {"agree": 3, "disagree": 0, "too_close_to_tell": 2}, "on_each_pair's_order": {"agree": 4, "disagree": 0, "too_close_to_tell": 6}, "mean_difference": -0.118, "mean_absolute_difference_as_percent_of_the_mean_size": 98.3, "mean_absolute_difference_in_changes_between_members_as_percent_of_their_mean_size": 35.8}, "PBEsol against r²SCAN": {"on_each_member's_sign": {"agree": 1, "disagree": 0, "too_close_to_tell": 4}, "on_each_pair's_order": {"agree": 4, "disagree": 0, "too_close_to_tell": 6}, "mean_difference": 0.056, "mean_absolute_difference_as_percent_of_the_mean_size": 46.7, "mean_absolute_difference_in_changes_between_members_as_percent_of_their_mean_size": 17.0}}}, {"quantity": "shift from the substrate's own line, of a surface atom that the species has changed, in eV", "methods_and_checks": ["Plane-wave PAW DFT in VASP 6.6.1, as the difference of total energies with and without a core hole, corrected on a surface for the hole's periodic images. Each functional takes the same structure, which r²SCAN+rVV10 in our DFT code relaxed, mostly from a learned potential's proposal. Each element's binding energies are tied to one measured line, so the functionals' agreement on their size shows little, and it's their changes between members that test them. The runs have a frozen core, and on our test molecules r²SCAN's 2p shifts of Al, Si, P and S were on average 6 to 7% larger than all-electron PySCF's, by up to 0.6 eV, and some metals' were off by as large a share or more. A small shift whose initial- and final-state parts nearly cancel can be off by a larger one. A member with unlike atoms of an element gives the sort that its note names. Unless the quantity names an element, that atom can be of another element from one member to the next, as the one that binds comes first. Outside metals each face has its own zero, its vacuum level, so a change of binding energy between faces includes that of their potentials, and spectra wouldn't show it as it stands. Members can differ in their site and coverage, and their own records have the known errors."], "members": [{"member": "NH3", "note": "3d5/2 of surface Ru bonded to 9 Ru, and to N of the species", "r²SCAN": -0.27, "RPBE": -0.25, "PBEsol": -0.22}, {"member": "MeNH2", "note": "3d5/2 of surface Ru bonded to 9 Ru, and to N of the species; its sort is unchecked against measurements", "r²SCAN": -0.28, "RPBE": -0.26, "PBEsol": -0.23}, {"member": "BuNH2", "note": "3d5/2 of surface Ru bonded to 9 Ru, and to N of the species; its sort is unchecked against measurements", "r²SCAN": -0.29, "RPBE": -0.27, "PBEsol": -0.25}, {"member": "tBuNH2", "note": "3d5/2 of surface Ru bonded to 9 Ru, and to N of the species; its sort is unchecked against measurements", "r²SCAN": -0.31, "RPBE": -0.29, "PBEsol": -0.26}, {"member": "aniline", "note": "3d5/2 of surface Ru bonded to 9 Ru, and to N of the species; its sort is unchecked against measurements", "r²SCAN": -0.31, "RPBE": -0.29, "PBEsol": -0.26}], "agreement": {"margin": 0.1, "all methods": {"on_each_member's_sign": {"agree": 5, "disagree": 0}, "on_each_pair's_order": {"agree": 0, "disagree": 0, "too_close_to_tell": 10}}, "RPBE against r²SCAN": {"on_each_member's_sign": {"agree": 5, "disagree": 0}, "on_each_pair's_order": {"agree": 0, "disagree": 0, "too_close_to_tell": 10}, "mean_difference": 0.02, "mean_absolute_difference_as_percent_of_the_mean_size": 6.8, "mean_absolute_difference_in_changes_between_members_as_percent_of_their_mean_size": null}, "PBEsol against r²SCAN": {"on_each_member's_sign": {"agree": 5, "disagree": 0}, "on_each_pair's_order": {"agree": 0, "disagree": 0, "too_close_to_tell": 10}, "mean_difference": 0.048, "mean_absolute_difference_as_percent_of_the_mean_size": 16.4, "mean_absolute_difference_in_changes_between_members_as_percent_of_their_mean_size": null}}}, {"quantity": "C 1s binding energy from the Fermi level, in eV", "methods_and_checks": ["Plane-wave PAW DFT in VASP 6.6.1, as the difference of total energies with and without a core hole, corrected on a surface for the hole's periodic images. Each functional takes the same structure, which r²SCAN+rVV10 in our DFT code relaxed, mostly from a learned potential's proposal. Each element's binding energies are tied to one measured line, so the functionals' agreement on their size shows little, and it's their changes between members that test them. The runs have a frozen core, and on our test molecules r²SCAN's 2p shifts of Al, Si, P and S were on average 6 to 7% larger than all-electron PySCF's, by up to 0.6 eV, and some metals' were off by as large a share or more. A small shift whose initial- and final-state parts nearly cancel can be off by a larger one. A member with unlike atoms of an element gives the sort that its note names. Unless the quantity names an element, that atom can be of another element from one member to the next, as the one that binds comes first. Outside metals each face has its own zero, its vacuum level, so a change of binding energy between faces includes that of their potentials, and spectra wouldn't show it as it stands. Members can differ in their site and coverage, and their own records have the known errors."], "members": [{"member": "MeNH2", "note": "1s of C in MeNH2, bonded to 3 H and N; its sort is unchecked against measurements", "r²SCAN": 285.67, "RPBE": 285.69, "PBEsol": 285.55}, {"member": "BuNH2", "note": "1s of C in BuNH2, bonded to 2 H, N and C; its sort is unchecked against measurements", "r²SCAN": 285.61, "RPBE": 285.64, "PBEsol": 285.56}, {"member": "tBuNH2", "note": "1s of C in tBuNH2, bonded to N and 3 C; its own record has a doubt; its sort is unchecked against measurements. With a hole in every cell the work function is under 2 eV, so the species probably draws too many electrons.", "r²SCAN": 286.03, "RPBE": 286.08, "PBEsol": 286.07}, {"member": "aniline", "note": "1s of C in aniline, bonded to 2 C and N; its sort is unchecked against measurements", "r²SCAN": 285.43, "RPBE": 285.37, "PBEsol": 285.42}], "agreement": {"margin": 0.1, "all methods": {"on_each_member's_sign": {"agree": 4, "disagree": 0}, "on_each_pair's_order": {"agree": 5, "disagree": 0, "too_close_to_tell": 1}}, "RPBE against r²SCAN": {"on_each_member's_sign": {"agree": 4, "disagree": 0}, "on_each_pair's_order": {"agree": 5, "disagree": 0, "too_close_to_tell": 1}, "mean_difference": 0.01, "mean_absolute_difference_as_percent_of_the_mean_size": 0.0, "mean_absolute_difference_in_changes_between_members_as_percent_of_their_mean_size": 18.3}, "PBEsol against r²SCAN": {"on_each_member's_sign": {"agree": 4, "disagree": 0}, "on_each_pair's_order": {"agree": 5, "disagree": 0, "too_close_to_tell": 1}, "mean_difference": -0.035, "mean_absolute_difference_as_percent_of_the_mean_size": 0.0, "mean_absolute_difference_in_changes_between_members_as_percent_of_their_mean_size": 28.0}}}]}